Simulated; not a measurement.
{"conductor": "OsSi (CsCl type)", "space_group": "Pm-3m (221)", "shape": "a free-standing (111) film with both faces ending in Si", "atoms_in_the_bare_cut's_repeat": "Os17Si18", "nominal_thickness_nm_at_r²SCAN's_lattice": 2.97, "series": ["The (111) films of OsSi (CsCl type) with both faces ending in Si", "Conductors' bare films of about 3 nm in thickness"], "about": "The ballistic conductance counts the channels that are open along the current, with the atoms at rest. It's the most that this perfect periodic structure could pass, with ideal contacts, and isn't a resistivity: a real line conducts far less once it's longer than a mean free path, and roughness can scatter its surface's states most.", "method": "Plane-wave PAW DFT in VASP, in r²SCAN, PBEsol, RPBE and PBEsol+SOC, at 450 eV, with the datasets Si and Os, about 15 Å of vacuum and no dipole correction. The structure is r²SCAN's, and in PBEsol and RPBE it's scaled evenly to that method's own bulk volume, without being relaxed again. PBEsol+SOC adds spin–orbit coupling to PBEsol's converged potential, without further self-consistency. The self-consistent run, which gives the work function, has a Gaussian smearing of 0.06 eV, and k-points that span 60 Å or more. In its fixed potential we took the bands and their slopes at 52 k-points in r²SCAN. Our own script then continued each level linearly across its cell of that mesh, found the chemical potential at 300 K, and averaged the number of open channels over the electrons' energies. The bulk's values are calculated likewise, along the same direction. The nominal thickness is that of a layer that holds the conductor's atoms at the bulk's mean volume for an atom. The excess energy is at 0 K, over as much of the bulk crystal as its atoms make, with the rest as diamond Si. That is a lower bound, as the conductor may form a richer compound before it can stand beside that element. 1 fΩ m² is 10⁻¹⁵ Ω m², and one quantum is 77.5 µS.", "structure_found_by": "It's a flat cut through the crystal. It keeps r²SCAN's bulk lattice along its plane, in the shortest repeat. PBEsol relaxed all its atoms, both as cut and from a shaken start with no symmetry. The shaken one ended no lower, to within 10 meV, so r²SCAN then relaxed the other. Longer repeats and other packings weren't searched, so it needn't be the lowest form, and a real film might reconstruct or break up. r²SCAN's relaxation has 0.1 eV of smearing, and k-points that span 40 Å or more. With those it also tried a start with parallel moments and one with mixed signs. No moment of 0.1 μB stayed that lowers the cell by 3 meV, so the final runs start with no spin.", "tests": "Our sums gave free electrons' exact conductance within 1% in one, two and three dimensions, but they can miscount at a node or a small gap, usually upwards, unless the mesh there is very fine. Several metals' bulk conductances are within about 1% of those that a second code, our DFT code, gave by another method, and CoSi's and CuAl2's within 3%. A finer mesh moved most tested bulks' by at most about 1%. In seven films, of Cu, Ru, Mo, NiAl, MoP, CoSi and NbAs, a cutoff of 600 eV, 5 Å more vacuum, denser k-points or a finer mesh for the bands moved r²SCAN's conductance by at most 1.1%, its excess energy by 0.4% and its work function by 0.03 eV (0.7%). ", "lab_check": "The conductance hasn't been checked against measurements. The work functions missed our check, on 24 clean faces of ten elements, in films of 1.5 nm or more, against Derry, Kern and Worth's recommended values (as arXiv:1902.07811 quotes them). On average r²SCAN's were 0.28 eV (5.9%) off, PBEsol's 0.20 eV (4.2%) and RPBE's 0.41 eV (8.7%), mostly too low, where our mark was 5%. Their changes between faces were 38 to 43% off, against a mark of 35%, though about 89% had the right sign.", "results": {"r²SCAN": {"ballistic_conductance_along": {"[10-1]": {"in_quanta_of_2e2_over_h_per_nm_of_width": 14.5, "per_area_of_the_cross_section_per_fOhm_m2": 0.377, "the_bulk's_per_fOhm_m2": 0.457, "over_the_bulk's": 0.826, "quanta_with_the_chemical_potential_shifted_by_eV": {"-0.2": 13.8, "-0.1": 13.5, "+0.1": 14.7, "+0.2": 13.1}}, "[1-21]": {"in_quanta_of_2e2_over_h_per_nm_of_width": 14.5, "per_area_of_the_cross_section_per_fOhm_m2": 0.378, "the_bulk's_per_fOhm_m2": 0.463, "over_the_bulk's": 0.817, "quanta_with_the_chemical_potential_shifted_by_eV": {"-0.2": 14.0, "-0.1": 13.5, "+0.1": 14.9, "+0.2": 13.3}}}, "density_of_states_at_the_chemical_potential_per_eV_and_atom_of_the_conductor": 0.153, "the_bulk's_density_of_states": 0.127, "work_function_eV": 5.11, "excess_energy_eV_per_atom": 0.078, "excess_energy_per_nominal_surface_J_m2": 1.46}, "PBEsol": {"lengths_scaled_by": 0.9995, "ballistic_conductance_along": {"[10-1]": {"in_quanta_of_2e2_over_h_per_nm_of_width": 14.8, "per_area_of_the_cross_section_per_fOhm_m2": 0.385, "the_bulk's_per_fOhm_m2": 0.47, "over_the_bulk's": 0.819, "quanta_with_the_chemical_potential_shifted_by_eV": {"-0.2": 17.3, "-0.1": 15.9, "+0.1": 14.3, "+0.2": 13.3}}, "[1-21]": {"in_quanta_of_2e2_over_h_per_nm_of_width": 14.9, "per_area_of_the_cross_section_per_fOhm_m2": 0.389, "the_bulk's_per_fOhm_m2": 0.477, "over_the_bulk's": 0.815, "quanta_with_the_chemical_potential_shifted_by_eV": {"-0.2": 17.6, "-0.1": 16.1, "+0.1": 14.5, "+0.2": 13.4}}}, "density_of_states_at_the_chemical_potential_per_eV_and_atom_of_the_conductor": 0.188, "the_bulk's_density_of_states": 0.135, "work_function_eV": 5.03, "excess_energy_eV_per_atom": 0.083, "excess_energy_per_nominal_surface_J_m2": 1.56}, "RPBE": {"lengths_scaled_by": 1.0104, "ballistic_conductance_along": {"[10-1]": {"in_quanta_of_2e2_over_h_per_nm_of_width": 15.4, "per_area_of_the_cross_section_per_fOhm_m2": 0.397, "the_bulk's_per_fOhm_m2": 0.481, "over_the_bulk's": 0.826, "quanta_with_the_chemical_potential_shifted_by_eV": {"-0.2": 18.7, "-0.1": 16.6, "+0.1": 14.6, "+0.2": 13.3}}, "[1-21]": {"in_quanta_of_2e2_over_h_per_nm_of_width": 15.4, "per_area_of_the_cross_section_per_fOhm_m2": 0.397, "the_bulk's_per_fOhm_m2": 0.487, "over_the_bulk's": 0.815, "quanta_with_the_chemical_potential_shifted_by_eV": {"-0.2": 18.9, "-0.1": 16.8, "+0.1": 14.6, "+0.2": 13.3}}}, "density_of_states_at_the_chemical_potential_per_eV_and_atom_of_the_conductor": 0.187, "the_bulk's_density_of_states": 0.145, "work_function_eV": 4.92, "excess_energy_eV_per_atom": 0.067, "excess_energy_per_nominal_surface_J_m2": 1.22}, "PBEsol+SOC": {"lengths_scaled_by": 0.9995, "ballistic_conductance_along": {"[10-1]": {"in_quanta_of_2e2_over_h_per_nm_of_width": 10.4, "per_area_of_the_cross_section_per_fOhm_m2": 0.272, "the_bulk's_per_fOhm_m2": 0.342, "over_the_bulk's": 0.794, "quanta_with_the_chemical_potential_shifted_by_eV": {"-0.2": 15.7, "-0.1": 12.9, "+0.1": 9.98, "+0.2": 9.36}}, "[1-21]": {"in_quanta_of_2e2_over_h_per_nm_of_width": 10.5, "per_area_of_the_cross_section_per_fOhm_m2": 0.275, "the_bulk's_per_fOhm_m2": 0.343, "over_the_bulk's": 0.803, "quanta_with_the_chemical_potential_shifted_by_eV": {"-0.2": 16.0, "-0.1": 13.1, "+0.1": 10.0, "+0.2": 9.38}}}, "density_of_states_at_the_chemical_potential_per_eV_and_atom_of_the_conductor": 0.202, "the_bulk's_density_of_states": 0.122}}, "agreement_on_the_conductance_per_area": {"[10-1]": {"range_across_methods_as_percent_of_their_mean": 35, "it_is": "below the bulk's in every method"}, "[1-21]": {"range_across_methods_as_percent_of_their_mean": 34, "it_is": "below the bulk's in every method"}}, "inside_the_film": {"about": "In r²SCAN. The shares of the conductance along [10-1] weigh each state by its projections on the atoms' spheres, which favour d orbitals.", "layers": 35, "spacings_of_the_top_layers_in_the_bulk_and_here_A": [[0.849, 0.849], [0.849, 0.587], [0.849, 1.085]], "percent_of_the_conductance_by_layer_from_the_top": [["Si", 1.5], ["Os", 8.1], ["Si", 1.4], ["Os", 5.0], ["Si", 1.1], ["Os", 4.2], ["Si", 1.6], ["Os", 4.1], ["Si", 1.4], ["Os", 4.1], ["Si", 1.3], ["Os", 3.8], ["Si", 1.1], ["Os", 3.5], ["Si", 1.1], ["Os", 3.6], ["Si", 1.1], ["Os", 3.7], ["Si", 1.1], ["Os", 3.6], ["Si", 1.1], ["Os", 3.5], ["Si", 1.1], ["Os", 3.8], ["Si", 1.3], ["Os", 4.1], ["Si", 1.4], ["Os", 4.1], ["Si", 1.6], ["Os", 4.2], ["Si", 1.1], ["Os", 5.0], ["Si", 1.4], ["Os", 8.1], ["Si", 1.5]], "surface_states": {"about": "States with over three quarters of their weight within 5 Å of the outermost atoms. We haven't tested which of them are topological.", "percent_of_the_conductance": 2, "percent_of_the_atoms_that_lie_there": 34}}, "structure_in_r²SCAN": {"repeat_A": [[4.1573, 0.0, 0.0], [2.0786, 3.6003, 0.0]], "currents'_directions": {"[10-1]": [1.0, 0.0, 0.0], "[1-21]": [0.0, -1.0, 0.0]}, "atoms_A": [["Si", 4.157, 2.4, 7.598], ["Os", 0.0, 0.0, 8.446], ["Si", 2.079, 1.2, 9.033], ["Os", 4.157, 2.4, 10.119], ["Si", 0.0, 0.0, 10.884], ["Os", 2.079, 1.2, 11.797], ["Si", 4.157, 2.4, 12.614], ["Os", 0.0, 0.0, 13.491], ["Si", 2.079, 1.2, 14.292], ["Os", 4.157, 2.4, 15.181], ["Si", 0.0, 0.0, 16.002], ["Os", 2.079, 1.2, 16.874], ["Si", 4.157, 2.4, 17.702], ["Os", 0.0, 0.0, 18.567], ["Si", 2.079, 1.2, 19.401], ["Os", 4.157, 2.4, 20.259], ["Si", 0.0, 0.0, 21.101], ["Os", 2.079, 1.2, 21.95], ["Si", 4.157, 2.4, 22.799], ["Os", 0.0, 0.0, 23.641], ["Si", 2.079, 1.2, 24.499], ["Os", 4.157, 2.4, 25.333], ["Si", 0.0, 0.0, 26.198], ["Os", 2.079, 1.2, 27.026], ["Si", 4.157, 2.4, 27.898], ["Os", 0.0, 0.0, 28.719], ["Si", 2.079, 1.2, 29.608], ["Os", 4.157, 2.4, 30.409], ["Si", 0.0, 0.0, 31.286], ["Os", 2.079, 1.2, 32.103], ["Si", 4.157, 2.4, 33.016], ["Os", 0.0, 0.0, 33.781], ["Si", 2.079, 1.2, 34.867], ["Os", 4.157, 2.4, 35.454], ["Si", 0.0, 0.0, 36.302]]}, "run_times": ["r²SCAN relaxation of a bulk crystal, in VASP, 4 runs (2 atoms): 11 to 31 s each on 16 vCPUs (AMD EPYC, Intel Xeon).", "r²SCAN bands of a bulk crystal, in VASP (2 atoms): 184 s on 16 vCPUs (Intel Xeon).", "PBEsol relaxation of a bulk crystal, in VASP, 4 runs (2 atoms): 5 to 12 s each on 16 vCPUs (AMD EPYC, Intel Xeon).", "PBEsol bands of a bulk crystal, in VASP (2 atoms): 75 s on 16 vCPUs (AMD EPYC).", "RPBE relaxation of a bulk crystal, in VASP, 4 runs (2 atoms): 6 to 12 s each on 16 vCPUs (AMD EPYC, Intel Xeon).", "RPBE bands of a bulk crystal, in VASP (2 atoms): 102 s on 16 vCPUs (AMD EPYC).", "PBEsol bands with spin–orbit coupling of a bulk crystal, in VASP (2 atoms): 356 s on 16 vCPUs (AMD EPYC).", "PBEsol relaxation of a film, in VASP, 2 runs (35 atoms): 487 to 1,845 s each on 32 vCPUs (AMD EPYC).", "r²SCAN relaxation of a film, in VASP (35 atoms): 896 s on 32 vCPUs (AMD EPYC).", "r²SCAN single point of a film, in VASP, 2 runs (35 atoms): 2,368 to 2,800 s each on 32 vCPUs (AMD EPYC).", "r²SCAN bands of a film, in VASP (35 atoms): 1,431 s on 32 vCPUs (AMD EPYC).", "r²SCAN single point of a bulk crystal, in VASP, 2 runs (2 atoms): 27 to 67 s each on 16 vCPUs (AMD EPYC).", "PBEsol bands of a film, in VASP (35 atoms): 915 s on 32 vCPUs (AMD EPYC).", "PBEsol single point of a bulk crystal, in VASP, 2 runs (2 atoms): 9 to 34 s each on 16 vCPUs (AMD EPYC, Intel Xeon).", "RPBE bands of a film, in VASP (35 atoms): 1,020 s on 32 vCPUs (AMD EPYC).", "RPBE single point of a bulk crystal, in VASP, 2 runs (2 atoms): 9 to 40 s each on 16 vCPUs (AMD EPYC).", "PBEsol bands with spin–orbit coupling of a film, in VASP (35 atoms): 3,457 s on 32 vCPUs (AMD EPYC)."]}